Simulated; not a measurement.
{"formula": "Co2P5O16", "space_group": "P2/c", "property": "band gap and magnetic moments under pressure", "method": {"name": "r²SCAN+U (U = 2.3 eV on Co), from cells of slightly less and more volume with the shape and atoms relaxed, at 0 K", "program": "dft", "known_error": "In our tests of r²SCAN on nine mostly stiff crystals without moments, the gap's dE/d ln V was on average 1.0 eV from the measured one and its dE/dP 7 meV per GPa, though a soft crystal's error per GPa can be many times that, and those tests say nothing of a magnet's slopes."}, "notes": ["The remaining notes are on the crystal's structure and ground state.", "r²SCAN+U can choose the wrong magnetic order, or give one to a crystal that really has none."], "caution": "Some of these results are doubtful; see the notes after them.", "values": {"gap_slope_with_pressure_meV_per_GPa": 23.6, "gap_slope_with_log_volume_eV": -1.2, "least_direct_gap_slope_with_log_volume_eV": 0.07, "log_moment_slope_with_log_volume": 2.26, "hydrostatic_bulk_modulus_GPa": 50.7}, "structure": {"cell": {"a": 4.845, "b": 6.545, "c": 18.322, "beta": 91.15}, "sites": [["Co", "4g", 0.2388, 0.1794, 0.4072], ["P", "2e", 0, 0.247, 0.25], ["P", "4g", 0.2532, 0.1289, 0.5747], ["P", "4g", 0.2734, 0.4521, 0.1307], ["O", "4g", 0.0489, 0.0545, 0.9357], ["O", "4g", 0.0775, 0.3471, 0.0791], ["O", "4g", 0.1409, 0.1227, 0.3079], ["O", "4g", 0.2111, 0.4002, 0.2138], ["O", "4g", 0.2225, 0.3099, 0.6332], ["O", "4g", 0.3507, 0.2243, 0.5048], ["O", "4g", 0.4228, 0.4219, 0.3802], ["O", "4g", 0.4395, 0.0232, 0.1119]], "relaxed_in": "r²SCAN+U (U = 2.3 eV on Co)", "starting_structure": "a calculated one from the Materials Project"}, "ground_state": {"method": "r²SCAN+U", "program": "dft", "energy_above_hull_meV_per_atom": 58, "band_gap_eV": 0.31, "magnetic_order": "ferromagnetic", "kind_of_order_is_decided_in_this_method": false}, "notes_on_the_results": {"notes": ["With 1% less and more volume (steps of 0.01 in ln V), and the shape and atoms relaxed, in the same magnetic order, the pressure changes by +0.51 and −0.50 GPa, which is a bulk modulus of 50.7 GPa. Each 1% of volume changes a by 0.34%, b by 0.35% and c by 0.31%, and the angles too.", "The r²SCAN+U gap changes by +12 meV when squeezed and by −11 meV when stretched, so dE/d ln V is −1.20 eV and dE/dP is 23.6 meV per GPa.", "The least direct gap changes by 0 meV when squeezed and by +1 meV when stretched, so its dE/d ln V is 0.07 eV and its dE/dP is −1.3 meV per GPa.", "The integral of the spin density's size, which is 0.11 μB per atom, changes by −2.24% when squeezed and by +2.28% when stretched, so d ln m/d ln V is 2.26. The net moment doesn't change.", "A slope of under 1 eV in the volume is within the method's error, so even its sign is unsure.", "The remaining notes are on the crystal's structure and ground state.", "The magnetic order is undecided, since the lowest states are too close to rank with confidence.", "The gap depends on the order: in r²SCAN+U and on the same k-points, another state, with opposed spins and no net moment, has a gap that is 0.06 eV wider.", "Where a spin is spread over several atoms, as here, the gap in r²SCAN+U was mostly from a tenth to nearly all of HSE06's in our tests."]}, "run_times": {"this_property": ["r²SCAN+U relaxation in a fixed cell, 7 runs (46 atoms, 70 k-points, spin-polarised): from 1.9 min to 7.8 min (both of those: 7 steps) on 16 vCPUs, summing to 25 min.", "r²SCAN+U single point with band energies, 3 runs (46 atoms, 70 k-points, spin-polarised): from 78 s (bands at 39 k-points) to 93 s (bands at 38 k-points) on 16 vCPUs (Intel Xeon), summing to 4.4 min.", "Together these used 8.0 vCPU-hours."]}}